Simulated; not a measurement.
{"formula": "RbNa2H3", "space_group": "Immm", "property": "electric field gradients and quadrupole couplings", "method": {"name": "r²SCAN", "program": "dft", "known_error": "In our tests on 74 crystals, 83 quadrupole couplings of various elements lay typically 10% from the measured ones, and within 25% four times in five, though small ones can be far off."}, "notes": ["The gradients are for atoms at rest. Vzz is the tensor's principal value of largest size. A coupling is the size of eQVzz/h, for the isotope's tabulated quadrupole moment Q (Stone, IAEA, INDC(NDS)-0833, 2021). A site's number counts its element's sites in the structure's order.", "Our tests had no ²H.", "The remaining notes are on the crystal's structure and ground state.", "The gap in r²SCAN is typically 20 to 30% too narrow, by our tests."], "structure": {"cell": {"a": 3.874, "b": 4.756, "c": 11.942}, "sites": [["Rb", "2a", 0, 0, 0], ["Na", "4i", 0, 0, 0.3109], ["H", "2c", 0.5, 0.5, 0], ["H", "4j", 0.5, 0, 0.2051]], "relaxed_in": "r²SCAN", "starting_structure": "a calculated one, made by putting other elements into a structure from the Materials Project or the Crystallography Open Database and relaxing it with the learned potential PET-OMat"}, "values": {"sites": {"Rb": {"Vzz_1e21_V_per_m2": 2.1, "asymmetry": 0.26, "isotope": "87Rb", "quadrupole_coupling_size_MHz": 6.78, "highest_NQR_line_MHz": 3.43}, "Na": {"Vzz_1e21_V_per_m2": 0.33, "asymmetry": 0.02, "Vzz_axis": "along a", "isotope": "23Na", "quadrupole_coupling_size_MHz": 0.83, "highest_NQR_line_MHz": 0.415}, "H1": {"Vzz_1e21_V_per_m2": 0.18, "asymmetry": 0.22, "isotope": "2H", "quadrupole_coupling_size_MHz": 0.012, "highest_NQR_line_MHz": 0.01}, "H2": {"Vzz_1e21_V_per_m2": -0.065, "asymmetry": 0.09, "isotope": "2H", "quadrupole_coupling_size_MHz": 0.0045, "highest_NQR_line_MHz": 0.0035}}}, "ground_state": {"method": "r²SCAN", "program": "dft", "energy_above_hull_meV_per_atom": 14, "magnetic_order": "none"}, "run_times": {"this_property": ["r²SCAN single point with electric field gradients (6 atoms, 320 k-points): 8 s on 4 vCPUs (Intel Xeon)."]}}